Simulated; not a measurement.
{"material": "amorphous C₇₂B₂₈ at 2.901 g/cm³", "nominal_atomic_percent": {"B": 28.0, "C": 72.0}, "how_its_cells_were_made": "Learned potentials (NEPs) cooled 6 melts of about 100 atoms (starting temperature 4200 to 4800 K) at 9.2 to 39 K/ps, at the stated density. Of several coolings of each, the amorphous one of lowest energy was annealed by the learned potential PET-MAD. The amorphous ones were 6 from NEP89. VASP, in r²SCAN+rVV10 without spin, then relaxed each glass's atoms at 0 K. Springs hindered gas molecules from forming while it was hot. The density is an input. So fast a quench leaves far more dangling bonds than a real film has, and the composition may really crystallise or unmix.", "cell": "Number 6 of 6. One cell's values scatter about the glass's.", "atoms_in_the_cell": {"B": 28, "C": 72}, "structure": {"method": "A learned potential's quench, last relaxed in r²SCAN+rVV10 by our DFT code.", "cubic_cell_side_angstrom": 8.743, "positions_angstrom": {"B": [[1.07, 2.49, 6.56], [5.69, 5.38, 4.68], [0.82, 3.53, 1.95], [7.49, 2.83, 8.15], [5.66, 4.19, 2.53], [2.4, 7.35, 6.04], [6.58, 6.57, 0.16], [2.18, 0.71, 0.88], [7.84, 5.1, 3.55], [6.97, 0.94, 7.52], [0.79, 7.23, 2.43], [1.8, 0.57, 3.64], [2.89, 1.3, 5.62], [4.93, 5.56, 0.52], [4.89, 0.95, 0.99], [8.49, 2.7, 3.35], [0.58, 7.66, 8.15], [4.28, 7.98, 0.51], [3.07, 0.73, 7.77], [2.1, 4.33, 3.93], [3.68, 4.03, 5.2], [0.1, 7.49, 4.84], [0.06, 1.1, 2.74], [4.71, 7.48, 4.59], [5.93, 6.86, 2.47], [6.22, 0.67, 2.52], [7.27, 3.17, 4.35], [7.02, 7.19, 5.09]], "C": [[5.99, 4.46, 0.19], [1.53, 4.37, 7.87], [8.17, 2.44, 6.77], [7.21, 6.57, 1.6], [7.66, 0.01, 2.9], [5.98, 3.68, 6.45], [2.09, 2.03, 7.71], [3.6, 2.84, 1.64], [8.33, 5.4, 7.45], [2.7, 8.14, 0.28], [5.18, 7.06, 8.48], [3.56, 4.42, 3.56], [1.6, 5.6, 4.58], [5.2, 7.09, 6.97], [3.75, 5.75, 2.82], [8.17, 7.71, 1.88], [0.55, 0.37, 6.06], [5.34, 2.23, 5.99], [6.49, 1.38, 1.15], [5.56, 1.47, 3.67], [6.5, 4.41, 3.88], [3.48, 7.04, 3.61], [5.53, 1.38, 7.25], [7.29, 0.56, 0.2], [2.95, 5.95, 6.69], [1.22, 4.09, 6.43], [7.32, 6.35, 7.59], [0.97, 1.88, 3.9], [6.22, 1.67, 4.86], [3.21, 3.65, 0.6], [3.35, 5.14, 0.48], [0.65, 1.0, 1.21], [0.41, 4.93, 1.23], [6.64, 6.93, 6.55], [2.78, 5.69, 1.7], [1.32, 3.2, 3.37], [4.42, 5.83, 6.64], [7.52, 3.54, 5.9], [8.59, 4.75, 6.1], [7.82, 5.17, 1.92], [3.32, 0.02, 6.32], [8.71, 2.3, 1.56], [4.98, 4.72, 5.94], [0.28, 4.77, 8.49], [4.21, 2.01, 3.76], [4.24, 3.29, 2.85], [2.26, 6.95, 4.45], [2.44, 5.65, 8.11], [6.27, 3.7, 7.86], [5.94, 6.83, 4.07], [1.35, 1.37, 5.28], [7.66, 8.46, 4.35], [2.32, 3.22, 8.36], [3.28, 0.87, 3.1], [3.9, 8.26, 2.99], [0.05, 5.69, 4.8], [4.44, 7.99, 6.04], [4.57, 1.0, 8.16], [0.99, 7.93, 6.6], [1.46, 6.19, 1.49], [3.39, 1.42, 1.62], [3.96, 2.41, 5.26], [1.76, 6.87, 0.07], [7.36, 2.64, 0.98], [8.48, 8.56, 0.57], [2.32, 4.84, 5.75], [5.04, 5.6, 2.12], [7.97, 0.95, 6.37], [5.0, 8.19, 2.03], [1.25, 7.81, 3.78], [6.76, 4.02, 1.4], [7.26, 0.78, 5.16]]}}, "density": {"method": "It's an input.", "g_per_cm3": 2.9}, "pressure": {"method": "The static pressure at that density, in r²SCAN+rVV10 by our DFT code.", "known_error": "It was within 1.5 GPa of VASP's in 19 films. It depends on the quench, and isn't a prediction of a deposited film's stress.", "caution": "Some of these results are doubtful; see the notes after them.", "gpa": 12.3, "notes_on_the_results": {"caution": ["At this density the quenched network is strongly compressed, so the values below aren't those of a film that is free of stress."]}}, "thermal_conductivity": {"method": "Calculated by the harmonic theory of Allen and Feldman, in r²SCAN+rVV10 without spin, by our plane-wave PAW DFT code. That relaxed the cell's atoms again at its volume, to 0.003 eV/Å, and found its force constants by perturbation theory, at 500 eV and the k-point (¼, ¼, ¼). They were interpolated to 4×4×4 wavevectors. The long-ranged forces of the Born charges are left out in this cell, where the filled and empty levels at that k-point, which may be a defect's, lie within 0.5 eV, and the levels there are smeared by 0.05 eV. A mode's diffusivity sums its couplings to the others by the heat flux, and we gave that sum's delta function a Gaussian's standard deviation of 2.6 meV, which is four spacings of the lower half of the modes. The modes have Bose–Einstein statistics, and the structure is frozen at every temperature. Anharmonicity, the long free paths of sound waves, any electrons' heat and a film's interfaces are left out.", "known_error": "It failed its check, and can read far too low. For 17 films of silicon nitride, silicon and carbon at room temperature, it gave a median 0.7 of the measured value, and 0.4 to 1.0 for eight in ten. It told them apart no better than one constant does. Hydrogenated silicon came out at a third of the measured value, and a bulk diamond-like carbon at under a tenth. Three carbon films read 0.8 to 1.5 at room temperature, and 0.4 to 0.9 at 100 K.", "cautions": ["Some of these results are doubtful; see the notes after them."], "at_300_k_w_per_m_k": 2.01, "along_x_y_and_z_at_300_k_w_per_m_k": [2.12, 1.79, 2.12], "by_temperature_w_per_m_k": {"100 K": 0.439, "150 K": 0.861, "200 K": 1.29, "250 K": 1.68, "300 K": 2.01, "400 K": 2.48, "500 K": 2.79, "600 K": 2.98}, "notes_on_the_results": {"cautions": ["In this cell, halving or doubling the Gaussian changes the value at 100 K by 28%."]}}, "run_times": ["r²SCAN+rVV10 relaxation, perturbation theory and Allen–Feldman sums in our DFT code (100 atoms): 265 s on 16 vCPUs (AMD EPYC)."]}